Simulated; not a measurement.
{"formula": "Sr3PtAg", "space_group": "P2_1/c", "property": "electric field gradients and quadrupole couplings", "method": {"name": "r²SCAN", "program": "dft", "known_error": "These runs use's own PAW data, which differ from the ground state's."}, "notes": ["The gradients are for atoms at rest. Vzz is the tensor's principal value of largest size. A coupling is the size of eQVzz/h, for the isotope's tabulated quadrupole moment Q (Stone, IAEA, INDC(NDS)-0833, 2021). A site's number counts its element's sites in the structure's order.", "Spin–orbit coupling is left out, which can move the gradients at and beside Pt. In our tests it moved some heavy elements' by next to nothing, and Bi's in Bi₂Se₃ by over half.", "We haven't compared a gradient at Pt with measurement, so the known error doesn't cover it."], "caution": "Some of these results are doubtful; see the notes after them.", "structure": {"cell": {"a": 9.771, "b": 7.878, "c": 9.189, "beta": 107.39}, "sites": [["Sr", "4e", 0.0415, 0.009, 0.2144], ["Sr", "4e", 0.2741, 0.6523, 0.1107], ["Sr", "4e", 0.3428, 0.1834, 0.0141], ["Pt", "4e", 0.0534, 0.1713, 0.5182], ["Ag", "4e", 0.4131, 0.531, 0.8433]], "relaxed_in": "r²SCAN", "starting_structure": "a calculated one from the Alexandria database"}, "values": {"sites": {"Sr1": {"Vzz_1e21_V_per_m2": 5.03, "asymmetry": 0.41, "isotope": "87Sr", "quadrupole_coupling_size_MHz": 37.1, "highest_NQR_line_MHz": 6.1}, "Sr2": {"Vzz_1e21_V_per_m2": -3.63, "asymmetry": 0.82, "isotope": "87Sr", "quadrupole_coupling_size_MHz": 26.8, "highest_NQR_line_MHz": 4.21}, "Sr3": {"Vzz_1e21_V_per_m2": 2.9, "asymmetry": 0.52, "isotope": "87Sr", "quadrupole_coupling_size_MHz": 21.4, "highest_NQR_line_MHz": 3.48}, "Pt": {"Vzz_1e21_V_per_m2": -15.5, "asymmetry": 0.52, "Vzz_axis": "towards a neighbouring Pt"}, "Ag": {"Vzz_1e21_V_per_m2": -5.2, "asymmetry": 0.38}}}, "ground_state": {"method": "r²SCAN", "program": "dft", "energy_above_hull_meV_per_atom": 34, "magnetic_order": "none"}, "notes_on_the_results": {"notes": ["By Löwdin's projections in the DFT code, Pt's d orbitals hold 9.22 electrons, and dxy + dx²−y² − (dxz + dyz)/2 − dz² is +0.02, with z along the axis of Vzz. These counts move charge from anions to cations, so they compare only between sites with like neighbours, and to about 0.03 electron. A positive imbalance makes Vzz more positive, but uneven p orbitals, which aren't counted, often outweigh it.", "The gradient at Pt is what is left of large parts that cancel.", "At Sr1, Sr2, Sr3 and Ag, a coarser mesh of k-points may change the gradient by up to a quarter, or by 0.04 × 10²¹ V/m² where it is small.", "Where the asymmetry is near 1, Vzz's sign and axis say little."]}, "run_times": {"this_property": ["r²SCAN single point with electric field gradients (20 atoms, 288 k-points): 2.7 min on 16 vCPUs (Intel Xeon).", "r²SCAN single point with electric field gradients on a coarser k-mesh as a check (20 atoms, 150 k-points): 4.9 min on 4 vCPUs (Intel Xeon).", "r²SCAN single point (20 atoms, 150 k-points): 25 s on 16 vCPUs (AMD EPYC).", "Together these used 70 vCPU-minutes."]}}